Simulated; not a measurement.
{"step": "the O vacancy + H₂ → 2 H on its cations", "site": "a vacancy of O", "place": "0.1 Å into the amorphous InGaZnO₄ from interface 2, amorphous InGaZnO₄ over amorphous HfO₂", "stack": "amorphous HfO₂ on amorphous InGaZnO₄", "series": ["the reactions of one O vacancy (at O125, a vacancy of O) in a stack of amorphous HfO₂ on amorphous InGaZnO₄, by the reagent", "the step the O vacancy + H₂ → 2 H on its cations, at the O vacancy of amorphous HfO₂ in a stack of amorphous HfO₂ on amorphous InGaZnO₄, by its depth at interface 2, amorphous InGaZnO₄ over amorphous HfO₂", "the O vacancy + H₂ → 2 H on its cations, at the vacancy that O125 leaves in a stack of amorphous HfO₂ on amorphous InGa₃Zn₂O₈, and in stacks made from the same glass, by the channel's share of In among In and Ga"], "model": "The clean cell has 260 atoms and is 11.0 × 11.0 Å in the plane. It repeats 14 Å of amorphous InGaZnO₄ and 12 Å of amorphous HfO₂, with no vacuum. The periodic stack has 14 Å of amorphous InGaZnO₄ and 12 Å of amorphous HfO₂, with two abrupt interfaces and no hydrogen. Both glasses were melted and quenched together, with walls to keep their cations from mixing, on the learned potential NEP89, and then annealed on the learned potential PET-MAD, while a restraint kept the layers from polarising along the normal. This one was chosen from 8 that r²SCAN relaxed, by their energies, gaps, built-in fields and odd coordinations. r²SCAN aged it by keeping whichever of 280 local disturbances lowered it, and relaxed its atoms and its period at a fixed area. It is one model of many possible local structures.", "method": "Plane-wave PAW DFT in our DFT code, with waves that fade out about a cutoff of 510 eV and end at 561, the one k-point (¼, ¼, ¼) and 0.01 eV of Gaussian smearing. A model of springs sketched routes for this step, with its possible partners and the sides from which they meet. PET-MAD and another learned potential followed those, and proposed 3 routes. The meta-GGA r²SCAN took a single point at each one's top, and relaxed the ends of each, with all atoms free in a fixed lattice. It ran a climbing-image nudged elastic band of five inner images on 1 of them. The screened hybrid HSE06 then relaxed that route's ends and band again. The values in the double range-separated hybrid HISS are single points on HSE06's structures. The values in r²SCAN+rVV10 and the GGA RPBE are single points on r²SCAN's structures. The periodic images of each stage's fitted dipole are removed by this study's own model of layered dielectrics. Every functional's start, top and end were solved with a search for lower electronic states. This is one step at one site of one model, and another mechanism can be lower. The energies have no vibrations, tunnelling or temperature.", "known_errors": "Against 10 measured activation energies of H₂'s reaction with dangling bonds and of the H's loss, with zero-point terms, HSE06 was 0.35 eV off on average (16% of their size). That missed our marks, but beat predicting no change between like cases. The others' mean misses were: HISS 0.36 eV (17%), r²SCAN 0.39 eV (18%). At the Si and Ge of a channel, its barriers counted from H₂ in the gas were on average 0.33 eV too low (21%), and its energies to free an H atom 0.48 eV too high (18%). Some of the measured barriers count from H₂ dissolved in the oxide, which could move that first error by 0.1 eV (6%) either way. Those are all in Si, SiGe, SiC or SiO₂, and no other material's, passivant's or step's energy was checked. In 162 cases drawn at random, a wider search from another seed found a top over 0.1 eV lower in r²SCAN for 11, by up to 1.05 eV (65% of its barrier). In 124 cases, VASP's r²SCAN barrier on the same structures differed by 0.01 eV on average (0.9%). A site alone was relaxed once from the clean stack's structure, with no search for lower forms. ", "notes": ["The two paths differ in whether Zn53–O99 changes, so some of the functionals' spread may come from that.", "In HSE06, HISS, r²SCAN, r²SCAN+rVV10 and RPBE the start has two electrons in the stack's own bands, or on atoms further from the site. Its energy then may depend on this thin cell, so no barrier or reaction energy uses it.", "In HSE06 and HISS the top has an electron in the stack's own bands, or on atoms further from the site. Its energy then may depend on this thin cell, so no barrier or reaction energy uses it."], "conventions": "The reaction energy is the end's less the start's. Each is this route's own local minimum, with the reactants or the products side by side, and their lowest form can lie well under it. Atoms keep their numbers in the clean stack, but for added ones and the site's own H, which follow those, and z runs across the layers. Each near atom is given in one periodic image, so a bond may cross the cell's edge. An IAO charge is an atom's charge in our DFT code's intrinsic atomic orbitals.", "bonds_in_HSE06": {"broken": ["In39–O102", "Hf162–H262", "H261–H262"], "formed": ["In39–H262", "Zn54–O96", "Hf155–H261", "Hf162–H261"]}, "reverse_barrier_eV": {"r²SCAN": 0.41, "r²SCAN+rVV10": 0.39, "RPBE": 0.19}, "eV over the neutral site alone and H₂ in the gas": {"top": {"r²SCAN": 0.8}, "end": {"HSE06": 0.47, "HISS": 0.24, "r²SCAN": 0.39, "r²SCAN+rVV10": 0.27, "RPBE": 1.06}}, "paths": {"HSE06": {"distance_along_it_angstrom": [0.0, 0.64, 1.27, 1.9, 2.59, 3.24, 3.91], "uncorrected_energy_eV": [0.0, 0.11, 0.26, 0.12, -0.2, -0.36, -0.46], "lengths_angstrom": {"In39–O102": [2.22, 2.22, 2.29, 2.35, 2.31, 2.47, 2.66], "In39–H262": [2.42, 2.49, 2.32, 1.94, 1.68, 1.7, 1.71], "Zn50–H261": [2.39, 2.36, 2.5, 2.57, 2.57, 2.58, 2.64], "Zn54–O96": [3.43, 3.36, 3.2, 2.95, 2.75, 2.37, 2.17], "Hf155–H261": [3.06, 2.62, 2.39, 2.22, 1.98, 1.98, 2.01], "Hf162–H261": [2.39, 2.28, 2.15, 2.03, 1.94, 1.94, 1.96], "Hf162–H262": [2.32, 2.24, 2.27, 2.46, 2.81, 3.0, 3.29], "H261–H262": [0.77, 0.76, 0.77, 0.93, 1.5, 1.76, 2.08]}}, "r²SCAN": {"distance_along_it_angstrom": [0.0, 0.87, 0.96, 1.49, 2.46, 3.28, 4.38], "uncorrected_energy_eV": [0.0, 0.14, 0.15, 0.06, 0.34, 0.14, -0.08], "lengths_angstrom": {"In39–O102": [2.23, 2.23, 2.23, 2.23, 2.3, 2.34, 2.59], "In39–H262": [2.44, 2.44, 2.42, 2.46, 1.97, 1.69, 1.72], "Zn50–H261": [2.39, 2.39, 2.4, 2.36, 2.57, 2.57, 2.62], "Zn53–O99": [2.54, 2.37, 2.37, 2.47, 2.55, 2.29, 2.15], "Zn54–O96": [3.47, 3.37, 3.37, 3.41, 3.13, 2.68, 2.15], "Hf155–H261": [3.0, 2.45, 2.41, 2.65, 2.21, 1.97, 2.0], "Hf162–H261": [2.36, 2.24, 2.24, 2.29, 2.06, 1.94, 1.96], "Hf162–H262": [2.3, 2.21, 2.2, 2.25, 2.47, 2.84, 3.26], "H261–H262": [0.77, 0.75, 0.75, 0.76, 0.88, 1.52, 2.05]}}}, "hydrogen's_vibrations_in_r²SCAN": {"moving_atoms_with_all_others_held": ["H261", "H262"], "harmonic_modes_per_cm": {"start": [333, 539, 689, 778, 1017, 3893], "top": [500, 682, 820, 942, 1209, 2125], "end": [574, 758, 795, 1363, 1497, 1775], "H₂ in the gas": [4437]}, "note": "The top's unstable mode needs atoms that are held here, so it isn't among these, and the top's zero-point term keeps a mode too many.", "zero_point_energy_to_add_eV": {"barrier": {"H": -0.06, "D": -0.043}, "top_over_H₂_in_the_gas": {"H": 0.11, "D": 0.08}, "reverse_barrier": {"H": -0.03, "D": -0.021}, "reaction_energy": {"H": -0.03, "D": -0.021}}}, "rates": {"about": "Estimates as (kT/h) exp(−barrier/kT), with any zero-point term above, and with no entropy or tunnelling. They are for atoms that already lie as at that end, so the supply of a reactant isn't in them. A barrier under 0.15 eV has none, nor has a path with no top between its ends, or an end that is held or that lies over a dip. The isotope ratio is from the harmonic partition functions of the modes above. An error of 0.1 eV is a factor of 18 at 125 °C, and of 6 at 400 °C.", "reverse at 125 °C": {"log10_per_second": {"r²SCAN": 8.1, "r²SCAN+rVV10": 8.4, "RPBE": 10.9}, "spread_in_decades": 2.8, "rate_over_that_with_D_for_every_moving_H": 1.2}, "reverse at 400 °C": {"log10_per_second": {"r²SCAN": 10.3, "r²SCAN+rVV10": 10.5, "RPBE": 11.9}, "spread_in_decades": 1.6, "rate_over_that_with_D_for_every_moving_H": 1.1}}, "electrons_in_HSE06": {"gap of amorphous InGaZnO₄, eV": 2.62, "start": {"iao_charges": {"H261": 0.08, "H262": -0.02, "Hf162": 1.5, "Zn50": 1.48, "In39": 1.16, "Hf155": 1.53}}, "top": {"iao_charges": {"H261": 0.01, "H262": 0.04, "Hf162": 1.48, "Zn50": 1.48, "In39": 0.86, "Hf155": 1.53}, "hirshfeld_spins": {"In39": 0.3, "O70": 0.05}}, "end": {"iao_charges": {"H261": -0.31, "H262": -0.21, "Hf162": 1.46, "Zn50": 1.5, "In39": 0.94, "Hf155": 1.48}, "localised orbitals over the valence edge of amorphous InGaZnO₄": [{"eV": 0.97, "spin": "both", "filling": 1.0, "largest_shares": {"H261": 0.21, "H262": 0.21, "O256": 0.07, "O70": 0.06}}]}}, "ends_in_HSE06": {"start": [{"atom": "H261", "bonds_angstrom": {"H262": 0.77}}, {"atom": "H262", "bonds_angstrom": {"H261": 0.77, "Hf162": 2.317}, "bond_angles_degrees": [85.6]}, {"atom": "Hf162", "bonds_angstrom": {"O247": 1.966, "O256": 2.037, "O204": 2.059, "O219": 2.109, "O106": 2.242, "H262": 2.317, "O99": 2.349}}, {"atom": "Zn50", "bonds_angstrom": {"O96": 1.899, "O230": 1.911, "O103": 1.961, "O70": 2.027}, "bond_angles_degrees": [88.4, 101.6, 101.8, 108.2, 128.8, 130.5]}, {"atom": "In39", "bonds_angstrom": {"O70": 2.111, "O225": 2.144, "O181": 2.176, "O102": 2.225, "O61": 2.232}}, {"atom": "Hf155", "bonds_angstrom": {"O189": 2.033, "O230": 2.045, "O186": 2.051, "O256": 2.102, "O192": 2.21, "O106": 2.354, "O238": 2.493}}], "end": [{"atom": "H261", "bonds_angstrom": {"Hf162": 1.965, "Hf155": 2.009}, "bond_angles_degrees": [105.9]}, {"atom": "H262", "bonds_angstrom": {"In39": 1.714}}, {"atom": "Hf162", "bonds_angstrom": {"H261": 1.965, "O247": 2.031, "O204": 2.051, "O256": 2.068, "O219": 2.135, "O106": 2.154, "O99": 2.712}}, {"atom": "Zn50", "bonds_angstrom": {"O230": 1.906, "O96": 1.931, "O70": 2.044, "O103": 2.094}, "bond_angles_degrees": [82.3, 90.9, 91.1, 118.5, 120.8, 149.1]}, {"atom": "In39", "bonds_angstrom": {"H262": 1.714, "O225": 2.181, "O61": 2.201, "O181": 2.229, "O70": 2.249}}, {"atom": "Hf155", "bonds_angstrom": {"H261": 2.009, "O230": 2.081, "O189": 2.096, "O256": 2.118, "O186": 2.132, "O192": 2.22, "O106": 2.391, "O238": 2.472}}]}, "near_atoms_in_HSE06_angstrom": {"start": {"H262": [0.2, -0.22, -0.1], "H261": [-0.22, 0.33, 0.23], "Hf162": [-0.64, 0.6, -2.1], "In39": [2.02, 0.75, 1.15], "O204": [0.26, 2.12, -1.05], "Zn50": [-0.53, -0.78, 2.33], "O230": [0.03, -2.19, 1.16], "O96": [-1.12, 0.97, 1.89], "O106": [0.57, -1.28, -2.25], "Hf155": [-0.71, -2.54, -0.72], "O256": [-1.77, -1.07, -1.79], "Zn46": [-2.68, 0.5, 0.84], "O99": [-2.36, 1.55, -0.8], "O238": [-2.69, -1.46, 0.35], "O61": [2.81, -0.63, -0.43], "O70": [1.42, -0.46, 2.77], "Zn53": [-1.01, 3.32, -0.21], "O225": [2.82, 1.92, -0.46], "O192": [1.35, -3.34, -0.66], "O219": [0.82, 1.46, -3.36], "O102": [1.48, 2.28, 2.66], "O247": [-1.74, 0.96, -3.69], "Zn49": [-1.56, 2.59, 2.86], "O110": [-0.61, 3.88, 1.59], "O103": [-1.94, -1.66, 3.37], "Zn52": [0.64, 1.06, 4.08], "O186": [-1.76, -4.11, 0.08], "O189": [-0.73, -3.73, -2.37], "O181": [3.96, 1.38, 1.93], "Ga7": [4.03, 2.92, 0.63], "Zn54": [-3.59, -0.59, 3.69], "O124": [0.37, -0.86, 5.26], "Ga1": [-1.0, -2.12, 4.88]}, "top, those over 0.1 Å from the start": {"H262": [0.0, 0.0, 0.0], "H261": [-0.73, -0.23, -0.12], "In39": [1.87, 0.8, 1.12], "O96": [0.95, 2.06], "O256": [-1.75, -1.14, -1.88], "O61": [2.93, -0.71, -0.51], "O70": [1.41, -0.47, 2.88], "O102": [1.42, 2.32, 2.76]}, "end, those over 0.1 Å from the start": {"H262": [0.18, 0.95, 1.07], "H261": [-0.21, -0.49, -0.39], "Hf162": [-0.49, 0.42, -2.11], "In39": [1.86, 0.65, 0.98], "O204": [0.22, 2.11, -1.19], "Zn50": [-0.48, -0.7, 2.23], "O230": [0.01, -2.28, 1.27], "O96": [-1.73, 0.73, 2.52], "O106": [0.65, -1.38, -2.44], "Hf155": [-0.63, -2.42, -0.71], "O256": [-1.78, -1.19, -1.99], "O99": [-2.41, 1.65, -0.64], "O70": [1.44, -0.48, 2.89], "Zn53": [-1.04, 3.2, -0.23], "O219": [0.93, 1.35, -3.41], "O102": [1.37, 2.39, 2.94], "O103": [-1.88, -1.78, 3.35], "O181": [3.76, 1.37, 1.91], "Zn54": [-3.35, -0.35, 3.49]}}, "run_times": ["r²SCAN relaxation in our DFT code (260 atoms): 120 s on 16 vCPUs (AMD EPYC).", "r²SCAN single point with a search for lower states in our DFT code, 5 runs (259 to 261 atoms): 162 to 671 s each on 32 vCPUs (AMD EPYC, Intel Xeon).", "sketches of the reaction's routes from a model of springs: 7 s on 2 vCPUs (AMD EPYC).", "searches for saddles and their ends with a learned potential, and not DFT (261 atoms): 27 s on one shared H100.", "r²SCAN single point in our DFT code, 3 runs (261 atoms): 75 to 128 s each on 16 vCPUs (AMD EPYC, Intel Xeon).", "r²SCAN relaxation of a reaction's end in our DFT code, 7 runs (259 to 261 atoms): 195 to 785 s each on 16 vCPUs (AMD EPYC, Intel Xeon).", "search of the reaction's routes with the learned potential PET-MAD (261 atoms): 1,495 s on 16 vCPUs (AMD EPYC).", "r²SCAN elastic band in our DFT code (261 atoms): 2,196 s on 32 vCPUs (Intel Xeon).", "HSE06 relaxation in our DFT code (260 atoms): 395 s on 32 vCPUs (AMD EPYC).", "HSE06 single point with a search for lower states in our DFT code (260 atoms): 70 s on one H100.", "HSE06 relaxation of a reaction's end in our DFT code, 3 runs (259 to 261 atoms): 20 to 27 s each on one H200.", "HSE06 elastic band in our DFT code (261 atoms): 191 s on one H200.", "HSE06 single point with a search for lower states in our DFT code, 4 runs (259 to 261 atoms): 61 to 83 s each on one H200.", "HISS single point with a search for lower states in our DFT code, 5 runs (259 to 261 atoms): 80 to 98 s each on one H200.", "RPBE single point with a search for lower states in our DFT code, 5 runs (259 to 261 atoms): 96 to 195 s each on 32 vCPUs (AMD EPYC, Intel Xeon).", "r²SCAN+rVV10 single point with a search for lower states in our DFT code, 5 runs (259 to 261 atoms): 98 to 328 s each on 32 vCPUs (AMD EPYC, Intel Xeon).", "r²SCAN displacements of hydrogen in our DFT code, 3 runs (261 atoms): 462 to 1,515 s each on 16 vCPUs (AMD EPYC, Intel Xeon)."]}